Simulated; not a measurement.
{"formula": "VPt2Ag", "space_group": "P4/mmm", "property": "magnetic moments under pressure", "method": {"name": "r²SCAN, from cells of slightly less and more volume with the shape and atoms relaxed, at 0 K", "program": "dft", "known_error": "In our tests of r²SCAN on three strongly magnetic metals, the net moment's fall with pressure was within 12% of the measured one in two of them, but three times too small in YFe₂, and in 29 crystals whose d ln m/d ln V was 1 or more, another meta-GGA found no magnetic order in half, and typically differed by a factor of two in the rest."}, "notes": ["The values leave out spin–orbit coupling.", "The remaining notes are on the crystal's structure and ground state.", "r²SCAN can give a metal moments that are too large, or that the real one lacks, and can choose the wrong order."], "caution": "The crystal's structure or ground state is in some doubt; see the notes after the results.", "values": {"log_moment_slope_with_log_volume": 2.95, "hydrostatic_bulk_modulus_GPa": 177}, "structure": {"cell": {"a": 2.788, "c": 7.855}, "sites": [["V", "1a", 0, 0, 0], ["Pt", "2h", 0.5, 0.5, 0.2257], ["Ag", "1b", 0, 0, 0.5]], "relaxed_in": "r²SCAN", "starting_structure": "a calculated one from the Alexandria database"}, "ground_state": {"method": "r²SCAN", "program": "dft", "energy_above_hull_meV_per_atom": 46, "magnetic_order": "antiferromagnetic"}, "notes_on_the_results": {"notes": ["With 2% less and more volume (steps of 0.02 in ln V), and the shape and atoms relaxed, in the same magnetic order, the pressure changes by +3.75 and −3.31 GPa, which is a bulk modulus of 177 GPa. Each 1% of volume changes a by 0.29% and c by 0.42%.", "The integral of the spin density's size, which is 0.39 μB per atom, changes by −6.01% when squeezed and by +5.79% when stretched, so d ln m/d ln V is 2.95.", "The remaining notes are on the crystal's structure and ground state.", "In its magnetic order, a distortion strains the crystal by up to 0.5%, which is averaged out in the structure that is given."]}, "run_times": {"this_property": ["r²SCAN relaxation in a fixed cell, 8 runs (8 atoms, 720 k-points, spin-polarised): from 19 s (1 step) to 60 s (3 steps) on 16 vCPUs, summing to 4.6 min."]}}